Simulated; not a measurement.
{"series": "Exchange of Et in MEt2 with NH3, in the gas", "what_changes": "the central atom, M", "about": "These values are gathered from the members' own records, and the series may have further members that aren't given here. A pair of members is compared in the methods that have both. The methods disagree on it if two put it in opposite orders, each by more than any stated margin, and it's otherwise too close to tell if one is within that margin. Signs are counted likewise. A percentage is null where the mean size is within the margin. Agreement between methods doesn't show that they're right.", "quantities": [{"quantity": "the reaction's enthalpy at 298 K, in kJ/mol", "methods_and_checks": ["Single points, in Gaussian bases, on PBE0-D3(BJ) structures, with shared vibrational and spin–orbit terms. CCSD(T) is in a triple-zeta basis, with MP2's correction to quadruple zeta. A member may never have been made. The check that follows covers only the members that are marked as within it. On 30 measured exchange enthalpies (nearly all the mean, per ligand, of replacing all of a centre's halides, methyls or hydrides with HF or water), ωB97M-V is off by a mean of 5 kJ/mol (11%), and passes the marks that were set beforehand."], "members": [{"member": "MgEt2", "ωB97M-V": -91.5, "PBE0-D3(BJ)": -87.0, "r²SCAN-D4": -94.6, "ωB97M(2)": -91.7, "CCSD(T)": -94.0}, {"member": "ZnEt2", "ωB97M-V": -48.4, "PBE0-D3(BJ)": -46.2, "r²SCAN-D4": -50.5, "ωB97M(2)": -49.7, "CCSD(T)": -47.3}, {"member": "SeEt2", "ωB97M-V": 38.0, "PBE0-D3(BJ)": 39.3, "r²SCAN-D4": 37.1, "ωB97M(2)": 39.0, "CCSD(T)": 42.4}, {"member": "TeEt2", "ωB97M-V": 17.6, "PBE0-D3(BJ)": 19.9, "r²SCAN-D4": 15.7, "ωB97M(2)": 18.4, "CCSD(T)": 21.5}], "agreement": {"margin": 4.0, "all methods": {"on_each_member's_sign": {"agree": 4, "disagree": 0}, "on_each_pair's_order": {"agree": 6, "disagree": 0}}, "PBE0-D3(BJ) against ωB97M-V": {"on_each_member's_sign": {"agree": 4, "disagree": 0}, "on_each_pair's_order": {"agree": 6, "disagree": 0}, "mean_difference": 2.57, "mean_absolute_difference_as_percent_of_the_mean_size": 5.3, "mean_absolute_difference_in_changes_between_members_as_percent_of_their_mean_size": 2.1}, "r²SCAN-D4 against ωB97M-V": {"on_each_member's_sign": {"agree": 4, "disagree": 0}, "on_each_pair's_order": {"agree": 6, "disagree": 0}, "mean_difference": -2.0, "mean_absolute_difference_as_percent_of_the_mean_size": 4.1, "mean_absolute_difference_in_changes_between_members_as_percent_of_their_mean_size": 1.5}, "ωB97M(2) against ωB97M-V": {"on_each_member's_sign": {"agree": 4, "disagree": 0}, "on_each_pair's_order": {"agree": 6, "disagree": 0}, "mean_difference": 0.075, "mean_absolute_difference_as_percent_of_the_mean_size": 1.7, "mean_absolute_difference_in_changes_between_members_as_percent_of_their_mean_size": 1.7}, "CCSD(T) against ωB97M-V": {"on_each_member's_sign": {"agree": 4, "disagree": 0}, "on_each_pair's_order": {"agree": 6, "disagree": 0}, "mean_difference": 1.72, "mean_absolute_difference_as_percent_of_the_mean_size": 6.1, "mean_absolute_difference_in_changes_between_members_as_percent_of_their_mean_size": 5.2}}}, {"quantity": "the saddle point's enthalpy over the separate reactants at 298 K, in kJ/mol", "methods_and_checks": ["Single points, in Gaussian bases, on PBE0-D3(BJ) structures, with shared vibrational and spin–orbit terms. CCSD(T) is in a triple-zeta basis, with MP2's correction to quadruple zeta. A member may never have been made. The check that follows covers only the members that are marked as within it. A check on 9 measured activation energies (of β-hydride elimination from alkyls of B, Al and Ga, and of the decay of SiH4, Si2H6 and GeH4) missed its marks, as only 5 gave a saddle in PBE0. With ωB97M-V added for such saddles, 9 of the same cases give one, and ωB97M-V is off by a mean of 10 kJ/mol (6.3%), and most on Si2H6, whose saddle lies under its products. Its changes between like molecules are 83% off, and too few are clear for a verdict. Any complex of the two reactants isn't calculated here. Where a Lewis acid meets a base such as NH3 or H2O, the barrier from their complex can be higher by 100 kJ/mol or more."], "members": [{"member": "MgEt2", "ωB97M-V": 8.0, "PBE0-D3(BJ)": -6.5, "r²SCAN-D4": -15.8, "ωB97M(2)": 10.9, "CCSD(T)": 5.6}, {"member": "ZnEt2", "ωB97M-V": 107.4, "PBE0-D3(BJ)": 95.2, "r²SCAN-D4": 91.0, "ωB97M(2)": 110.2, "CCSD(T)": 104.4}, {"member": "TeEt2", "ωB97M-V": 290.5, "PBE0-D3(BJ)": 269.5, "r²SCAN-D4": 257.6, "ωB97M(2)": 294.8, "CCSD(T)": 291.2}], "agreement": {"margin": 4.0, "all methods": {"on_each_member's_sign": {"agree": 2, "disagree": 1}, "on_each_pair's_order": {"agree": 3, "disagree": 0}}, "PBE0-D3(BJ) against ωB97M-V": {"on_each_member's_sign": {"agree": 2, "disagree": 1}, "on_each_pair's_order": {"agree": 3, "disagree": 0}, "mean_difference": -15.9, "mean_absolute_difference_as_percent_of_the_mean_size": 11.8, "mean_absolute_difference_in_changes_between_members_as_percent_of_their_mean_size": 3.1}, "r²SCAN-D4 against ωB97M-V": {"on_each_member's_sign": {"agree": 2, "disagree": 1}, "on_each_pair's_order": {"agree": 3, "disagree": 0}, "mean_difference": -24.4, "mean_absolute_difference_as_percent_of_the_mean_size": 18.0, "mean_absolute_difference_in_changes_between_members_as_percent_of_their_mean_size": 5.8}, "ωB97M(2) against ωB97M-V": {"on_each_member's_sign": {"agree": 3, "disagree": 0}, "on_each_pair's_order": {"agree": 3, "disagree": 0}, "mean_difference": 3.33, "mean_absolute_difference_as_percent_of_the_mean_size": 2.5, "mean_absolute_difference_in_changes_between_members_as_percent_of_their_mean_size": 0.5}, "CCSD(T) against ωB97M-V": {"on_each_member's_sign": {"agree": 3, "disagree": 0}, "on_each_pair's_order": {"agree": 3, "disagree": 0}, "mean_difference": -1.57, "mean_absolute_difference_as_percent_of_the_mean_size": 1.5, "mean_absolute_difference_in_changes_between_members_as_percent_of_their_mean_size": 1.3}}}]}